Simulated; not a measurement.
{"formula": "YScZr2As4", "space_group": "P2/m", "property": "relaxed structure and formation energy", "method": {"name": "r²SCAN", "program": "dft", "known_error": "On compounds other than oxides and halides in our tests, it missed measured formation enthalpies by 0.06 eV per atom and volumes by 1.6% on average. Its competing phases and elements may have used any of our builds. Put on one zero, their energies agreed within 0.13 meV per atom in nine of ten, but about one magnetic run in fifty ended in another state."}, "notes": ["A learned potential took the relaxation's first steps, and DFT finished it. No distortion of lower symmetry was looked for, except any that an order of spins or orbitals brings, so the crystal may be unstable against one.", "The hull is built from a list of measured and predicted phases of these elements, in the same method. Most of those were relaxed by a learned potential and then loosely by DFT, which in a few left the potential's cell as it was.", "In our tests the cohesive energies of 22 transition metals missed by 0.4 eV per atom on average, and a compound carries its elements' errors in proportion.", "The states at the Fermi level are averaged over about 0.1 eV.", "A label such as Zr1 counts that element's sites, in the structure's order.", "Our list of phases has no other structure of this formula, so none was compared."], "values": {"formation_energy_eV_per_atom": -1.489, "energy_above_hull_meV_per_atom": 32, "cohesive_energy_eV_per_atom": 5.37, "band_gap_eV": 0.0, "states_at_fermi_level_per_eV_per_atom": 0.44, "unenhanced_sommerfeld_coefficient_mJ_per_K2_per_mol_of_atoms": 1.03, "density_g_per_cm3": 6.0, "volume_Å3_per_atom": 21.33, "magnetic_order": "none", "dimensions_of_bonding": 3, "is_polar": false, "nearest_neighbours_Å": {"Zr–As": 2.72, "Sc–As": 2.77, "Y–As": 2.82}, "neighbours": {"Y": "6 As at 2.82 Å [YAs₆ octahedron]", "Sc": "6 As at 2.77 Å [ScAs₆ octahedron]", "Zr1": "6 As at 2.78 Å [ZrAs₆ octahedron]", "Zr2": "6 As at 2.72 Å [ZrAs₆ octahedron]", "As1": "3 Zr (1 at 2.72 and 2 at 2.78 Å), 2 Sc at 2.77 Å and 1 Y at 2.82 Å", "As2": "3 Zr (2 at 2.72 and 1 at 2.78 Å), 1 Sc at 2.77 Å and 2 Y at 2.82 Å"}, "shortest_distances_of_other_pairs_Å": {"Y–Sc": 3.91, "Zr–Zr": 3.91, "Y–Y": 3.91, "Sc–Sc": 3.91, "Y–Zr": 3.93, "Sc–Zr": 3.93}, "lowest_mixture_of_other_formulas": [{"formula": "ZrAs", "space_group": "P6_3/mmc", "share_of_atoms": 0.45, "formation_energy_eV_per_atom": -1.332, "structure_is_from": "the Materials Project"}, {"formula": "Sc5ZrAs6", "space_group": "C2/m", "share_of_atoms": 0.3, "formation_energy_eV_per_atom": -1.56, "structure_is_from": "Alexandria"}, {"formula": "YAs", "space_group": "Fm-3m", "share_of_atoms": 0.25, "formation_energy_eV_per_atom": -1.816, "structure_is_from": "the Materials Project"}], "energy_above_that_mixture_meV_per_atom": 32}, "structure": {"cell": {"a": 6.763, "b": 3.909, "c": 6.839, "beta": 109.32}, "sites": [["Y", "1a", 0, 0, 0], ["Sc", "1e", 0.5, 0.5, 0], ["Zr", "1f", 0, 0.5, 0.5], ["Zr", "1g", 0.5, 0, 0.5], ["As", "2m", 0.2551, 0, 0.7462], ["As", "2n", 0.2592, 0.5, 0.2586]], "relaxed_in": "r²SCAN", "before_relaxation": {"source": "a calculated one from the Alexandria database", "space_group": "P2/m", "cell": {"a": 6.781, "b": 3.912, "c": 6.87, "beta": 109.27}, "sites": [["Y", "1a", 0, 0, 0], ["Sc", "1e", 0.5, 0.5, 0], ["Zr", "1f", 0, 0.5, 0.5], ["Zr", "1g", 0.5, 0, 0.5], ["As", "2m", 0.2557, 0, 0.747], ["As", "2n", 0.2593, 0.5, 0.258]]}}, "notes_on_the_results": {"notes": ["Through its 6 As, Y shares edges with 2 Y, 4 Sc and 6 Zr, and corners with 6 Zr. Through its 6 As, Sc shares edges with 4 Y, 2 Sc and 6 Zr, and corners with 6 Zr. Through its 6 As, Zr1 shares edges with 4 Y, 2 Sc and 6 Zr, and corners with 6 Sc. Through its 6 As, Zr2 shares edges with 2 Y, 4 Sc and 6 Zr, and corners with 6 Y.", "The formation energy is relative to hcp Y (ferromagnetic in r²SCAN, unlike the real metal; the moments lower that metal by about 40 meV per Y atom), hcp Sc (ferromagnetic in r²SCAN, unlike the real metal; the moments lower that metal by about 40 meV per Sc atom), ω-Zr (lower in r²SCAN than its usual form) and black As (not its usual form).", "No lower state came from starting with parallel or opposed spins."]}, "run_times": {"relaxation_and_ground_state": ["The learned potential PET-MAD, first guess at the structure, which DFT may not use (8 atoms): 10 s on 4 vCPUs (AMD EPYC).", "r²SCAN single point, 9 runs (8 atoms): from 10 s (210 k-points, light settings) to 27 s (200 k-points, spin-polarised, light settings) on 4 vCPUs (AMD EPYC), summing to 2.5 min.", "r²SCAN single point, 5 runs: from 8 s (8 atoms, 540 k-points) to 23 s (16 atoms, 120 k-points, spin-polarised, light settings) on 16 vCPUs (AMD EPYC), summing to 84 s.", "r²SCAN relaxation (8 atoms, 240 k-points, 4 steps): 11 s on 16 vCPUs (AMD EPYC).", "r²SCAN single point with band energies (8 atoms, 250 k-points, bands at 366 k-points): 13 s on 16 vCPUs (AMD EPYC).", "Together these used 39 vCPU-minutes."]}}